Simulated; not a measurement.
{"molecule": "AlMe2(NMe2)", "what": "The cross section and rate for the ionisation of (dimethylamido)dimethylaluminium by electrons, with its polarisability, in the gas", "formula": "C4H12AlN", "ligands": {"Me": "methyl", "NMe2": "dimethylamido"}, "about": "Each species is calculated as one molecule in vacuum, in its lowest form found. Molecules are chosen to fill series, and some have never been made.", "series": ["The ions of MMe2(NMe2), in the gas", "The ions of Al(NMe2)X2, in the gas", "The ions of AlMe2X, in the gas", "The ions of AlMeₙ(NMe2), in the gas", "The ions of AlMe₃₋ₙ(NMe2)ₙ, in the gas"], "method": {"structure": "The lowest form found of the neutral, a singlet, from starts that the learned potential OrbMol-v2 proposed. It was relaxed in ωB97X-D3(BJ), in PySCF.", "cross_section": "The binary-encounter-Bethe (BEB) model of Kim and Rudd (Phys. Rev. A 50, 3954), a formula with no fitted constant, on the binding and kinetic energies of Hartree–Fock orbitals from PySCF 2.15.1. Those are in def2-TZVP. The level with the largest share (99%) of the orbital that ωB97X-D3(BJ)'s ion lacks is moved to ωB97M-V's vertical ionisation energy, as is any that lies above that, and the others keep Hartree–Fock's energies, which are often too deep. The rates depend strongly on those levels, so they're rougher than the peak. It's the total over all the ions that a collision gives, but leaves out excitation followed by autoionisation. Orbitals of like energies are listed together. Atoms beyond Ne have that basis uncontracted, and SBKJC core potentials, after Huo and Kim (Chem. Phys. Lett. 319, 576). Ionisation from those cores is left out.", "on_G₀W₀'s_levels": "The same sum, on ωB97X-D3(BJ)'s orbitals in that basis, with their binding energies from PySCF's G₀W₀ (density-fitted, by analytic continuation), and with no level moved. Each estimates a band of the photoelectron spectrum, without spin–orbit coupling, though beyond about 20 eV a real band often breaks up into satellites. Levels that DFT puts deeper than 40 eV only keep DFT's energies, and are marked so. A level's make-up is Löwdin's, in the free atoms' orbitals.", "dipole_and_polarisability": "ωB97M-V without its VV10 term, in PySCF, with all electrons in x2c-TZVPPall and diffuse functions. The polarisability is the electronic part alone, from the dipole in small static fields."}, "checks_against_measurements": ["On 13 measured peak cross sections of main-group molecules (etchants, CO2 and halides of Si, Ga, Ge and Sn), BEB on Hartree–Fock's levels is off by a mean of 1.54 Å² (20.6%), and it misses the limits that were set beforehand (20% in values, 50% in their differences, and 85% of those with the right sign). Its mean signed error is -9.8%, and its largest is 3.71 Å². Its differences between related molecules are 38% off, and 10 of the 11 that are clearly not zero have the right sign. On those 13, BEB on G₀W₀'s levels is off by 22.7%, and misses the limits too. On 7 more (alcohols, oxides of nitrogen and C2H2), which are too few to judge, the two are off by 12.5% and 20.6%, or 16.1% and 19.5% with a rough value for SiMe4.", "The rates, and the cross sections away from the peak, aren't checked.", "On 240 measured photoelectron bands up to 20 eV, of 50 small closed-shell molecules with no metal (matched in order), G₀W₀ is off by a mean of 0.24 eV (1.6%) and at most 1.0 eV, which passes the limit of 3% that was set beforehand. On 58 measured first bands of closed shells, many with heavy atoms, G₀W₀ is off by a mean of 0.15 eV (1.3%) and at most 0.5 eV, which passes the limit of 3% that was set beforehand. Radicals' aren't checked.", "On 16 measured polarisabilities (of hydrides, halides, three metallocenes and OsO4), ωB97M-V is off by a mean of 0.31 Å³ (3.6%), which passes the limit of 6% that was set beforehand, as do its trends. It had no case like this one, so this counts as unchecked."], "vertical_ionisation_energy_eV": {"ωB97M-V": 8.15, "PBE0-D3(BJ)": 8.0, "r²SCAN-D4": 7.94, "B2GP-PLYP-D3(BJ)": 8.16, "CCSD(T)": 8.27}, "Hartree–Fock_orbitals_[binding_eV,kinetic_eV,electrons]": [[9.2, 38.4, 2, "moved to the ionisation energy"], [10.7, 27.6, 2], [11.9, 32.9, 2], [13.6, 33.0, 2], [13.7, 26.6, 2], [14.4, 25.8, 8], [14.6, 24.2, 2], [16.0, 33.3, 2], [16.5, 25.8, 2], [17.3, 27.9, 2], [22.4, 38.3, 2], [24.7, 31.9, 4], [25.5, 36.5, 2], [31.9, 46.3, 2], [305.1, 435.9, 8], [422.3, 601.9, 2]], "BEB_cross_section_Å²": {"10 eV": 0.36, "12 eV": 0.907, "15 eV": 2.34, "20 eV": 6.22, "30 eV": 11.7, "50 eV": 16.1, "70 eV": 16.9, "100 eV": 16.3, "200 eV": 12.7, "500 eV": 7.37, "1000 eV": 4.44}, "its_peak": {"eV": 72, "Å²": 16.9}, "BEB_rate_coefficient_for_Maxwellian_electrons_m³_per_s": {"kT = 2 eV": {"value": 5.4e-16, "with_the_methods'_highest_and_lowest_ionisation_energies": [5.1e-16, 5.9e-16]}, "kT = 3 eV": {"value": 3.8e-15, "with_the_methods'_highest_and_lowest_ionisation_energies": [3.6e-15, 4e-15]}, "kT = 5 eV": {"value": 2.3e-14, "with_the_methods'_highest_and_lowest_ionisation_energies": [2.3e-14, 2.4e-14]}, "kT = 10 eV": {"value": 1.2e-13, "with_the_methods'_highest_and_lowest_ionisation_energies": [1.2e-13, 1.2e-13]}}, "on_G₀W₀'s_levels": {"G₀W₀_levels_[binding_eV,kinetic_eV,electrons,make-up]": [[8.5, 39.0, 2, "69% N 2p"], [10.1, 28.3, 2, "77% C 2p"], [11.1, 35.2, 2, "45% C 2p, 29% N 2p"], [12.9, 25.9, 2, "53% C 2p, 20% H 1s"], [12.9, 33.3, 2, "54% C 2p, 35% H 1s"], [13.6, 27.0, 6, "58% C 2p, 38% H 1s"], [13.8, 24.6, 4, "58% C 2p, 36% H 1s"], [15.0, 34.4, 2, "49% C 2p, 28% N 2p"], [15.3, 26.0, 2, "52% C 2p, 25% H 1s"], [16.0, 27.9, 2, "44% C 2p, 27% N 2p"], [20.0, 39.4, 2, "31% H 1s, 23% C 2s"], [21.8, 32.7, 4, "51% C 2s, 39% H 1s"], [22.7, 37.6, 2, "47% C 2s, 32% H 1s"], [27.2, 47.0, 2, "43% N 2s, 26% C 2s"], [279.2, 435.5, 8, "99% C 1s", "DFT's"], [391.2, 601.4, 2, "100% N 1s", "DFT's"]], "BEB_cross_section_Å²": {"10 eV": 0.267, "12 eV": 0.964, "15 eV": 2.84, "20 eV": 7.2, "30 eV": 13.2, "50 eV": 17.8, "70 eV": 18.5, "100 eV": 17.7, "200 eV": 13.8, "500 eV": 7.92, "1000 eV": 4.76}, "its_peak": {"eV": 70, "Å²": 18.5}, "BEB_rate_coefficient_for_Maxwellian_electrons_m³_per_s": {"kT = 2 eV": 5.6e-16, "kT = 3 eV": 4.2e-15, "kT = 5 eV": 2.6e-14, "kT = 10 eV": 1.3e-13}, "agreement": "Its first level, at 8.48 eV, is 4% above ωB97M-V's vertical ionisation energy. Its peak is 9% above that on Hartree–Fock's levels, and its rate at kT = 3 eV is 11% above theirs."}, "in_ωB97M-V": {"dipole_moment_D": 0.17, "mean_polarisability_Å³": 13.0}, "atoms_in_ωB97X-D3(BJ)_Å": "Al 0.000 0.000 0.000; C -0.129 -0.519 -1.881; H -1.084 -0.190 -2.327; H 0.672 -0.060 -2.485; H -0.061 -1.610 -2.017; C 0.183 -1.255 1.487; H 1.120 -1.087 2.047; H 0.187 -2.304 1.149; H -0.640 -1.147 2.215; C -0.205 2.781 -0.610; N -0.056 1.737 0.386; C 0.040 2.269 1.731; H 0.654 3.481 -0.603; H -1.118 3.384 -0.439; H -0.275 2.348 -1.620; H -0.862 2.850 2.009; H 0.152 1.455 2.464; H 0.910 2.945 1.844", "run_times": ["ωB97X-D3(BJ) relaxations of a neutral species, with its vibrations, and its single points in four functionals and with spin–orbit coupling, and its ions at that structure, its Hartree–Fock orbitals and its dipole in small fields, in PySCF (18 atoms): 520 s on 8 vCPUs (Intel Xeon).", "ωB97X-D3(BJ) single points of a neutral and its cation, with the neutral's Hartree–Fock orbitals and G0W0 levels, in PySCF (18 atoms): 109 s on 4 vCPUs (Intel Xeon)."]}